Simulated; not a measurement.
{"formula": "MnSO4", "space_group": "Cmcm", "property": "relaxed structure and ground state", "method": {"name": "optB86b-vdW", "program": "VASP 6.6.1", "in_general": "The crystal is relaxed with density functional theory in VASP, a plane-wave PAW code, using optB86b-vdW, a nonlocal van der Waals functional, with spin. DFT starts from a learned potential's guess (PET-MAD or PET-OMat) where that lies near the starting structure, and from the starting structure too where the guess goes far. A few collinear magnetic orders are tried wherever a moment survives, and the relaxation keeps the starting symmetry unless such an order lowers it. All this is at 0 K, for perfectly ordered crystals, without zero-point energy, spin–orbit coupling or a Hubbard U. VASP gives the energies, forces and stresses, and our own optimiser moves the atoms and the cell, with the stress corrected for the finite cutoff.", "caveats": ["This functional's exchange is a GGA's, which makes a magnetic insulator's gap far too narrow, or closes it. In our test rev-vdW-DF2 gave NiCl₂ 1.0 eV, where HSE06 gave 4.2."]}, "notes": ["This functional's exchange is a GGA's, which makes a magnetic insulator's gap far too narrow, or closes it. In our test rev-vdW-DF2 gave NiCl₂ 1.0 eV, where HSE06 gave 4.2."], "structure": {"cell": {"a": 5.326, "b": 8.032, "c": 6.735}, "sites": [["Mn", "4a", 0, 0, 0], ["S", "4c", 0, 0.355, 0.25], ["O", "8f", 0, 0.2548, 0.0664], ["O", "8g", 0.2308, 0.4655, 0.25]], "relaxed_in": "optB86b-vdW", "starting_structure": "a measured one from the Crystallography Open Database", "before_relaxation": {"space_group": "Cmcm", "cell": {"a": 5.267, "b": 8.046, "c": 6.848}, "sites": [["Mn", "4a", 0, 0, 0], ["S", "4c", 0, 0.35, 0.25], ["O", "8f", 0, 0.25, 0.058], ["O", "8g", 0.25, 0.469, 0.25]]}}, "values": {"volume_Å3_per_atom": 12.0, "density_g_per_cm3": 3.48, "formation_energy_eV_per_atom": -1.507, "band_gap_eV": 2.32, "least_direct_gap_eV": 2.39, "magnetic_order": "antiferromagnetic", "net_spin_moment_μB_per_formula_unit": 0.0, "largest_atomic_spin_moment_μB": 4.11}, "measured": ["Measured at an unlisted temperature: a = 5.267 Å, b = 8.046 Å and c = 6.848 Å (Neues Jahrbuch für Mineralogie. Monatshefte, page 210, 1958; COD 1538523). The relaxed volume is 0.7% smaller. In the measured cell, the relaxed fractional coordinates put every atom within 0.11 Å of its measured place. One S atom's 4 nearest O in the measured crystal lie at a mean of 1.58 Å, and in the relaxed one the same atoms lie at a mean of 1.50 Å. Either the calculation or the measurement may be at fault, since published coordinates are often much less sure than the cell."], "notes_on_the_results": {"notes": ["Relaxed MnSO₄: space group Cmcm, 12 atoms in the primitive cell, 12.00 Å³ per atom, 3.48 g/cm³", "Neighbours: Mn has 6 O (2 at 2.09 and 4 at 2.23 Å) [MnO₆ octahedron, angles 80 to 100°]. S has 4 O (2 at 1.48 and 2 at 1.52 Å). O1 has 1 S at 1.48 Å and 1 Mn at 2.09 Å (S–O–Mn 135°). O2 has 1 S at 1.52 Å and 2 Mn at 2.23 Å. The shortest Mn–Mn distance is 3.37 Å.", "Formation energy: −1.507 eV per atom, from antiferromagnetic γ-Mn (space group I4/mmm, not its usual form), orthorhombic S₈ (space group Fddd) and O₂ molecules.", "Magnetism: antiferromagnetic, with no net moment. Spins are opposed in all of the Mn–Mn pairs at 3.37 Å and in none at 4.82 Å. The spins form alternating (001) layers, 3.4 Å apart. The moments within atomic spheres, whose radii are about 0.4 of each atom's shortest bond and so grow with it, are Mn ±4.11 μB.", "This is the lowest state found from nine collinear starts. On the structure relaxed from parallel spins, rougher runs with fewer k-points give the states these energies in meV per Mn, by the share of Mn–Mn pairs that are opposed: this order (all at 3.38 Å and none at 4.81 Å), −21; all at 3.38 Å and half at 4.81 Å, −19.1; half at 3.38 Å and half at 4.81 Å, −15.2; none at 3.38 Å and all at 4.81 Å, −13.0; parallel, 0. With each relaxed and with the full k-points, this state lies 21 meV per Mn below parallel spins. In the rougher runs, another order has nearly this one's energy, and a gap in optB86b-vdW that is about 0.6 eV narrower. The list leaves out further states, from −12.3 up.", "Band gap (optB86b-vdW): 2.32 eV, indirect, from the zone-boundary point k = (0.5, 0.5, 0.5) to the zone-boundary point k = (0, 1, 0.5). The least direct gap is 2.39 eV, at the zone-boundary point k = (0, 1, 0.5). Here k is in the reciprocal axes of the conventional cell."]}, "run_times": {"this_calculation": ["VASP, optB86b-vdW single point, 5 runs (12 atoms, spin-polarised): from 45 s (32 k-points, light settings) to 4.0 min (144 k-points) on 16 vCPUs (AMD EPYC), summing to 9.1 min.", "VASP, optB86b-vdW single point, 7 runs (24 atoms, 16 k-points, spin-polarised, light settings): 49 to 99 s each on 32 vCPUs, summing to 8.9 min.", "The learned potential PET-OMat, finite-difference Hessian to precondition DFT's relaxation, 2 runs (12 atoms): 8 to 12 s each on 4 vCPUs (AMD EPYC).", "VASP, optB86b-vdW relaxation, 2 runs (12 atoms, spin-polarised): 3.7 min (45 k-points, 4 steps) and 10 min (144 k-points, 3 steps) on 16 vCPUs.", "VASP, optB86b-vdW single point with band energies (12 atoms, 144 k-points, bands at 190 k-points, spin-polarised): 10 min on 16 vCPUs (Intel Xeon).", "Together these used 14 vCPU-hours."]}}